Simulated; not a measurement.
{"formula": "Hf3ZnC2", "space_group": "P6_3/mmc", "property": "relaxed structure and formation energy", "method": {"name": "r²SCAN", "program": "dft", "known_error": "On alloys and other crystals with few anions or none in our tests, it missed measured formation enthalpies by 0.05 eV per atom and volumes by 1.5% on average. Its competing phases and elements may have used any of our builds. Put on one zero, their energies agreed within 0.13 meV per atom in nine of ten, but about one magnetic run in fifty ended in another state."}, "notes": ["A learned potential took the relaxation's first steps, and DFT finished it. No distortion of lower symmetry was looked for, except any that an order of spins or orbitals brings, so the crystal may be unstable against one.", "The values with spin–orbit coupling rest on a further run, with no atom moved. All the others leave it out.", "The hull is built from a list of measured and predicted phases of these elements, in the same method. Most of those were relaxed by a learned potential and then loosely by DFT, which in a few left the potential's cell as it was.", "In our tests the cohesive energies of 22 transition metals missed by 0.4 eV per atom on average, and a compound carries its elements' errors in proportion.", "The states at the Fermi level are averaged over about 0.1 eV.", "A label such as Hf1 counts that element's sites, in the structure's order.", "Our list of phases has no other structure of this formula, so none was compared."], "values": {"formation_energy_eV_per_atom": -0.795, "energy_above_hull_meV_per_atom": 52, "cohesive_energy_eV_per_atom": 6.76, "band_gap_eV": 0.0, "states_at_fermi_level_per_eV_per_atom": 0.27, "unenhanced_sommerfeld_coefficient_mJ_per_K2_per_mol_of_atoms": 0.63, "density_g_per_cm3": 11.47, "volume_Å3_per_atom": 15.08, "magnetic_order": "none", "formation_energy_with_spin_orbit_eV_per_atom": -0.797, "band_gap_with_spin_orbit_eV": 0.0, "states_at_fermi_level_with_spin_orbit_per_eV_per_atom": 0.27, "dimensions_of_bonding": 3, "is_polar": false, "nearest_neighbours_Å": {"Hf–C": 2.23, "Hf–Zn": 2.96}, "neighbours": {"Hf1": "6 C at 2.35 Å and 12 Hf (6 at 3.20 and 6 at 3.28 Å) [HfC₆ octahedron]", "Hf2": "3 C at 2.23 Å, 3 Zn at 2.96 Å and 9 Hf (3 at 3.20 and 6 at 3.28 Å)", "Zn": "6 Hf at 2.96 Å and 6 Zn at 3.28 Å [anticuboctahedron]", "C": "6 Hf (3 at 2.23 and 3 at 2.35 Å) [CHf₆ octahedron]"}, "lowest_mixture_of_other_formulas": [{"formula": "Hf6C5", "space_group": "C2/m", "share_of_atoms": 0.611, "formation_energy_eV_per_atom": -1.04, "structure_is_from": "Alexandria"}, {"formula": "Hf3Zn3C", "space_group": "Fd-3m", "share_of_atoms": 0.389, "formation_energy_eV_per_atom": -0.543, "structure_is_from": "the Materials Project"}], "energy_above_that_mixture_meV_per_atom": 52}, "structure": {"cell": {"a": 3.279, "c": 19.434}, "sites": [["Hf", "2a", 0, 0, 0], ["Hf", "4f", "1/3", "2/3", 0.1326], ["Zn", "2b", 0, 0, 0.25], ["C", "4f", "1/3", "2/3", 0.5715]], "relaxed_in": "r²SCAN", "before_relaxation": {"source": "a calculated one, made by putting other elements into a structure from the Materials Project or the Crystallography Open Database and relaxing it with the learned potential PET-OMat", "space_group": "P6_3/mmc", "cell": {"a": 3.289, "c": 19.485}, "sites": [["Hf", "2a", 0, 0, 0], ["Hf", "4f", "1/3", "2/3", 0.1315], ["Zn", "2b", 0, 0, 0.25], ["C", "4f", "1/3", "2/3", 0.5712]]}}, "notes_on_the_results": {"notes": ["Through its 6 C, Hf1 shares edges with 12 Hf, and corners with 6 Hf (Hf–C–Hf 176°). Through its 3 C, Hf2 shares edges with 3 Hf, and corners with 9 Hf (Hf–C–Hf 94 to 176°). That count leaves out Zn.", "The formation energy is relative to hcp Hf, hcp Zn and graphite.", "No lower state came from starting with parallel spins.", "Its electrons could fill whole bands, but these overlap the next by at least 1.83 eV."]}, "run_times": {"relaxation_and_ground_state": ["The learned potential PET-MAD, first guess at the structure, which DFT may not use (12 atoms): 13 s on 4 vCPUs (Intel Xeon).", "r²SCAN single point, 5 runs (12 atoms): from 10 s (98 k-points, spin-polarised) to 16 s (242 k-points, spin-polarised, light settings) on 4 vCPUs, summing to 64 s.", "r²SCAN relaxation (12 atoms, 242 k-points, 6 steps): 24 s on 4 vCPUs (AMD EPYC).", "r²SCAN single point with band energies (12 atoms, 288 k-points, bands at 138 k-points): 8 s on 16 vCPUs (AMD EPYC).", "r²SCAN single point with density of states (12 atoms, 162 k-points, 1,296-point k-mesh for the density of states): 15 s on 4 vCPUs (AMD EPYC 9R45).", "r²SCAN+SOC single point with density of states (12 atoms, 162 k-points, 1,296-point k-mesh for the density of states): 64 s on 4 vCPUs (Intel Xeon 6975P-C).", "Together these used 14 vCPU-minutes."]}}